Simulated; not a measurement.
{"formula": "AgCuHgSiS4", "space_group": "I-4", "property": "electric field gradients and quadrupole couplings", "method": {"name": "r²SCAN", "program": "dft", "known_error": "These runs use's own PAW data, which differ from the ground state's."}, "notes": ["The gradients are for atoms at rest. Vzz is the tensor's principal value of largest size. A coupling is the size of eQVzz/h, for the isotope's tabulated quadrupole moment Q (Stone, IAEA, INDC(NDS)-0833, 2021).", "Spin–orbit coupling is left out, which can move the gradients at and beside Hg. In our tests it moved some heavy elements' by next to nothing, and Bi's in Bi₂Se₃ by over half.", "We haven't compared a gradient at Hg with measurement, so the known error doesn't cover it.", "The remaining notes are on the crystal's structure and ground state.", "r²SCAN puts Cu's and Ag's filled d levels too high, so such a compound's gap is typically 0.6 to 1.1 eV too narrow, and can close."], "values": {"sites": {"Ag": {"Vzz_1e21_V_per_m2": 0.0}, "Cu": {"Vzz_1e21_V_per_m2": -1.98, "asymmetry": 0.0, "isotope": "63Cu", "quadrupole_coupling_size_MHz": 10.5, "highest_NQR_line_MHz": 5.25}, "Hg": {"Vzz_1e21_V_per_m2": 19.8, "asymmetry": 0.0, "Vzz_axis": "along c", "isotope": "201Hg", "quadrupole_coupling_size_MHz": 186, "highest_NQR_line_MHz": 92.8}, "Si": {"Vzz_1e21_V_per_m2": -0.24, "asymmetry": 0.0}, "S": {"Vzz_1e21_V_per_m2": 9.18, "asymmetry": 0.74, "isotope": "33S", "quadrupole_coupling_size_MHz": 15.4, "highest_NQR_line_MHz": 8.37}}}, "structure": {"cell": {"a": 5.574, "c": 10.658}, "sites": [["Ag", "2a", 0, 0, 0], ["Cu", "2b", 0, 0, 0.5], ["Hg", "2c", 0, 0.5, 0.25], ["Si", "2d", 0, 0.5, 0.75], ["S", "8g", 0.1969, 0.2662, 0.6278]], "relaxed_in": "r²SCAN", "starting_structure": "a calculated one from the Open Quantum Materials Database"}, "ground_state": {"method": "r²SCAN", "program": "dft", "energy_above_hull_meV_per_atom": 7, "magnetic_order": "none"}, "notes_on_the_results": {"notes": ["At Ag, Vzz is under 0.005 in size, and is counted as zero."]}, "run_times": {"this_property": ["r²SCAN single point with electric field gradients (8 atoms, 245 k-points): 16 s on 4 vCPUs (Intel Xeon)."]}}